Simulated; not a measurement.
{"material": "amorphous Ta₀.₆Ga₀.₄O₂.₁ on GaN", "family": "amorphous insulators on GaN and silicon carbide", "design": {"channel": "GaN", "host": "Ta", "guest": "Ga", "share": 0.4, "nitrogen": 0}, "what": "one cell of amorphous Ta₀.₆Ga₀.₄O₂.₁", "formula": "Ga14Ta20O71", "method": "Quenched from the melt with the learned potential PET-MAD, which also gave the vibrations, and relaxed with its cell in r²SCAN (our DFT code). The gap with vibrations is from one snapshot, so its difference from the gap at rest is noisy. A gap is at Γ. It passes over one filled level for every 20 anions, and up to as many empty ones that are spread over fewer than ten atoms. The optical permittivity is from r²SCAN in VASP.", "check_against_measurements": {"summary": "Barriers for holes were compared with 18 photoemission values from three groups, mostly of simple oxides on GaN. A change of insulator within one group's values was 0.63 eV off, against 1.03 eV for predicting no change, but among the metal oxides alone it was hardly better than predicting no change. Barriers for electrons failed the same check (1.6 eV off, no better than no change), and oxynitrides, the interface's own dipole and the other properties are unchecked.", "properties": {"barrier for holes": {"bar": "missed, with an error in a change of 0.63 eV, where 0.5 was allowed and predicting no change gives 1.03", "least_change_taken_as_resolved": "0.65 eV"}}, "failed": {"barrier for electrons": "an error in a change of 1.63 eV, against a bar of 0.50 and 1.60 for predicting no change"}}, "known_limit": "Against 12 measured cases on GaN and SiC, ten of this method's conduction edges were within about 0.8 eV, as often high as low. MgO's was about 3 eV too low, and that of an oxide of Al and Ti 1.5 eV too high. So a change in the barrier for electrons between insulators was no better than predicting none.", "caveats": ["By our own rule, a cell is partly crystallised if its cations' strongest Bragg peak is over half a perfect crystal's. Glassy ones have 0.15 to 0.4 of it, and some lie between.", "The hybrid's gaps of these glasses can miss those of real films by about 2 eV either way. Silica's is 9.9 eV against a measured 8.9 (Afanas'ev and Stesmans, 2000), and MgO's barriers on GaN are 2.3 eV for holes and 0.1 for electrons, against a measured 1.2 and 2.8 (Supardan and colleagues, 2019)."], "quench_ps": 14.1, "partly_crystallised": false, "density_g_cm3": 6.051, "optical_permittivity_zz": 3.343, "gap_ev": {"r2scan": 3.825, "hse06": 4.928, "dielectric_dependent_pbe0": 6.162, "dielectric_dependent_pbe0_with_vibrations": 5.687}, "cations": {"Ga": {"anions_around": 4.429, "median_bond_angstrom": 1.87}, "Ta": {"anions_around": 5.45, "median_bond_angstrom": 1.938}}, "largest_force_left_ev_angstrom": 0.06, "structure_from_learned_potential": {"lattice_angstrom": [[11.742, 0.0, 0.0], [0.0, 11.742, 0.0], [0.0, 0.0, 11.742]], "sites_fractional": [["Ga", 0.9386, 0.688, 0.859], ["O", 0.5954, 0.4608, 0.4943], ["O", 0.6988, 0.1357, 0.9258], ["Ga", 0.1063, 0.4769, 0.8356], ["O", 0.0916, 0.7153, 0.481], ["O", 0.6956, 0.8939, 0.906], ["O", 0.7349, 0.3872, 0.8613], ["O", 0.7488, 0.1638, 0.2464], ["O", 0.1447, 0.8299, 0.7336], ["O", 0.3684, 0.5858, 0.203], ["O", 0.1285, 0.5054, 0.6169], ["O", 0.5136, 0.1366, 0.164], ["O", 0.1007, 0.9851, 0.3649], ["O", 0.0018, 0.2588, 0.7059], ["Ta", 0.1751, 0.1014, 0.2916], ["Ga", 0.9591, 0.985, 0.4384], ["O", 0.3475, 0.3792, 0.6284], ["O", 0.7827, 0.6532, 0.8812], ["Ga", 0.7955, 0.6593, 0.0529], ["Ta", 0.4936, 0.287, 0.124], ["O", 0.719, 0.5323, 0.6657], ["Ga", 0.7587, 0.4782, 0.4971], ["Ta", 0.8684, 0.2211, 0.6277], ["O", 0.5449, 0.3522, 0.7197], ["O", 0.849, 0.2681, 0.0834], ["O", 0.6773, 0.9837, 0.4134], ["O", 0.4729, 0.9075, 0.0516], ["Ta", 0.0553, 0.3717, 0.3112], ["O", 0.7324, 0.2077, 0.7113], ["O", 0.2315, 0.571, 0.7838], ["O", 0.6378, 0.7115, 0.0639], ["O", 0.8835, 0.0358, 0.0496], ["Ta", 0.4, 0.017, 0.474], ["Ga", 0.3281, 0.4675, 0.2979], ["O", 0.2718, 0.949, 0.5477], ["Ta", 0.2832, 0.7009, 0.142], ["O", 0.1895, 0.4263, 0.2409], ["O", 0.8906, 0.0019, 0.285], ["O", 0.1353, 0.6675, 0.1782], ["Ta", 0.7754, 0.8662, 0.2696], ["Ga", 0.5682, 0.49, 0.648], ["O", 0.8545, 0.6072, 0.4889], ["Ga", 0.6046, 0.8415, 0.4562], ["Ta", 0.6346, 0.2656, 0.839], ["Ta", 0.6219, 0.087, 0.3013], ["Ta", 0.0155, 0.5921, 0.5383], ["O", 0.3363, 0.3023, 0.0847], ["Ta", 0.7985, 0.0187, 0.9178], ["O", 0.0999, 0.053, 0.7926], ["O", 0.3874, 0.4791, 0.9329], ["Ta", 0.8015, 0.3856, 0.1854], ["Ta", 0.3711, 0.6118, 0.8574], ["Ga", 0.1329, 0.2024, 0.7688], ["Ta", 0.8264, 0.7699, 0.5715], ["O", 0.6671, 0.7676, 0.3364], ["O", 0.2732, 0.1813, 0.7072], ["O", 0.4935, 0.1713, 0.8041], ["O", 0.9705, 0.4585, 0.187], ["O", 0.9569, 0.6511, 0.013], ["O", 0.0589, 0.1486, 0.1797], ["O", 0.9621, 0.5274, 0.8122], ["O", 0.5839, 0.2152, 0.3893], ["O", 0.3119, 0.5167, 0.4466], ["O", 0.0405, 0.9227, 0.5749], ["O", 0.1736, 0.3325, 0.8571], ["O", 0.3042, 0.6992, 0.9801], ["O", 0.5502, 0.3052, 0.9772], ["O", 0.2721, 0.0536, 0.1747], ["Ta", 0.8991, 0.139, 0.1792], ["O", 0.4948, 0.724, 0.8648], ["O", 0.6766, 0.9587, 0.1875], ["O", 0.439, 0.5705, 0.6975], ["O", 0.1266, 0.2427, 0.3706], ["O", 0.284, 0.699, 0.594], ["O", 0.8678, 0.847, 0.4339], ["O", 0.9014, 0.1063, 0.5239], ["O", 0.6717, 0.7629, 0.5762], ["O", 0.3016, 0.1158, 0.395], ["O", 0.7756, 0.5129, 0.1001], ["O", 0.3271, 0.8295, 0.2164], ["O", 0.8861, 0.0559, 0.7941], ["O", 0.962, 0.8425, 0.8653], ["O", 0.7444, 0.4296, 0.3427], ["Ga", 0.0476, 0.5631, 0.1005], ["Ta", 0.2933, 0.5295, 0.6015], ["O", 0.6356, 0.3493, 0.182], ["O", 0.4707, 0.9936, 0.3209], ["O", 0.4686, 0.8753, 0.5095], ["O", 0.9174, 0.2838, 0.2856], ["Ga", 0.2608, 0.3862, 0.9855], ["O", 0.1449, 0.4941, 0.9948], ["Ta", 0.1829, 0.8231, 0.5826], ["Ga", 0.7934, 0.5158, 0.804], ["Ta", 0.0052, 0.9367, 0.7414], ["Ga", 0.592, 0.3688, 0.3572], ["O", 0.4649, 0.1284, 0.5694], ["O", 0.9458, 0.6825, 0.6639], ["O", 0.4502, 0.3733, 0.2774], ["O", 0.8435, 0.3558, 0.5522], ["Ga", 0.3999, 0.9677, 0.1787], ["O", 0.834, 0.7706, 0.1623], ["O", 0.022, 0.4746, 0.4251], ["Ta", 0.5721, 0.8147, 0.9728], ["Ta", 0.4166, 0.2339, 0.6805], ["O", 0.8516, 0.8856, 0.6723]]}, "structure_after_r2scan": {"lattice_angstrom": [[11.953, -0.101, 0.167], [-0.101, 11.566, -0.234], [0.167, -0.234, 11.385]], "sites_fractional": [["Ga", 0.9112, 0.7219, 0.8517], ["O", 0.5864, 0.4659, 0.4952], ["O", 0.7161, 0.1324, 0.9045], ["Ga", 0.097, 0.4761, 0.8547], ["O", 0.052, 0.6864, 0.5263], ["O", 0.7015, 0.893, 0.8914], ["O", 0.73, 0.3888, 0.8698], ["O", 0.7484, 0.1764, 0.2494], ["O", 0.123, 0.817, 0.7356], ["O", 0.3486, 0.6139, 0.2126], ["O", 0.1285, 0.4762, 0.6232], ["O", 0.5126, 0.1335, 0.1626], ["O", 0.1009, 0.9908, 0.3306], ["O", 0.042, 0.2513, 0.7069], ["Ta", 0.1822, 0.1092, 0.265], ["Ga", 0.9784, 0.9879, 0.4301], ["O", 0.3452, 0.3544, 0.622], ["O", 0.7687, 0.6533, 0.8828], ["Ga", 0.7844, 0.6585, 0.0534], ["Ta", 0.4902, 0.2856, 0.1183], ["O", 0.7083, 0.5171, 0.6698], ["Ga", 0.7496, 0.4747, 0.5084], ["Ta", 0.9034, 0.2206, 0.6403], ["O", 0.5391, 0.3418, 0.7216], ["O", 0.8501, 0.2727, 0.0777], ["O", 0.6834, 0.9962, 0.4189], ["O", 0.4811, 0.9102, 0.0394], ["Ta", 0.0588, 0.3843, 0.2988], ["O", 0.754, 0.2274, 0.6939], ["O", 0.2299, 0.5492, 0.7906], ["O", 0.6381, 0.7213, 0.0734], ["O", 0.8772, 0.0409, 0.0379], ["Ta", 0.3771, 0.9824, 0.4535], ["Ga", 0.3262, 0.479, 0.289], ["O", 0.2595, 0.8745, 0.4708], ["Ta", 0.2656, 0.7245, 0.1448], ["O", 0.1944, 0.4363, 0.2071], ["O", 0.8911, 0.0125, 0.281], ["O", 0.1159, 0.7034, 0.1863], ["Ta", 0.783, 0.8715, 0.2685], ["Ga", 0.5563, 0.482, 0.655], ["O", 0.8557, 0.5937, 0.4958], ["Ga", 0.6195, 0.8546, 0.4726], ["Ta", 0.6438, 0.2561, 0.8274], ["Ta", 0.6239, 0.0904, 0.304], ["Ta", 0.9841, 0.5272, 0.5935], ["O", 0.3395, 0.3009, 0.0841], ["Ta", 0.8143, 0.0118, 0.8942], ["O", 0.1154, 0.0558, 0.8143], ["O", 0.3714, 0.4928, 0.9678], ["Ta", 0.7985, 0.3852, 0.1889], ["Ta", 0.3613, 0.6095, 0.8704], ["Ga", 0.1496, 0.208, 0.8113], ["Ta", 0.846, 0.7599, 0.5577], ["O", 0.6814, 0.7731, 0.3462], ["O", 0.3025, 0.1996, 0.7959], ["O", 0.5313, 0.1404, 0.7658], ["O", 0.967, 0.4758, 0.1887], ["O", 0.9473, 0.6503, 0.9877], ["O", 0.0567, 0.1521, 0.1591], ["O", 0.9615, 0.4851, 0.7776], ["O", 0.5688, 0.2177, 0.3945], ["O", 0.3018, 0.5036, 0.4459], ["O", 0.0707, 0.9461, 0.5691], ["O", 0.1468, 0.3353, 0.9119], ["O", 0.2925, 0.7205, 0.9778], ["O", 0.5466, 0.2878, 0.9655], ["O", 0.2797, 0.0695, 0.1389], ["Ta", 0.9008, 0.1429, 0.1747], ["O", 0.498, 0.7068, 0.87], ["O", 0.6848, 0.9602, 0.187], ["O", 0.4274, 0.5573, 0.7036], ["O", 0.1451, 0.2587, 0.3432], ["O", 0.2735, 0.6793, 0.6047], ["O", 0.8878, 0.8498, 0.4216], ["O", 0.9245, 0.1198, 0.5143], ["O", 0.6961, 0.7749, 0.5824], ["O", 0.3001, 0.0988, 0.3727], ["O", 0.7719, 0.5155, 0.1091], ["O", 0.3159, 0.859, 0.2107], ["O", 0.9007, 0.0785, 0.7658], ["O", 0.9373, 0.8783, 0.8682], ["O", 0.7447, 0.412, 0.3568], ["Ga", 0.0303, 0.5959, 0.105], ["Ta", 0.2883, 0.5043, 0.6074], ["O", 0.6326, 0.3509, 0.1811], ["O", 0.4787, 0.984, 0.3134], ["O", 0.4814, 0.8838, 0.5207], ["O", 0.9249, 0.2909, 0.2844], ["Ga", 0.2386, 0.4049, 0.0358], ["O", 0.1388, 0.5291, 0.0056], ["Ta", 0.1667, 0.7851, 0.575], ["Ga", 0.7949, 0.511, 0.8041], ["Ta", 0.0256, 0.9497, 0.7335], ["Ga", 0.5833, 0.3711, 0.3558], ["O", 0.3896, 0.0963, 0.5778], ["O", 0.9125, 0.665, 0.693], ["O", 0.4485, 0.3873, 0.2707], ["O", 0.8874, 0.3845, 0.5793], ["Ga", 0.4078, 0.9896, 0.163], ["O", 0.8442, 0.7697, 0.1583], ["O", 0.0364, 0.4742, 0.4301], ["Ta", 0.5804, 0.8115, 0.9659], ["Ta", 0.4166, 0.2155, 0.6902], ["O", 0.8857, 0.8819, 0.6573]]}, "run_times": ["r²SCAN and HSE06 on the channel's crystal in our DFT code (4 atoms): 11 s on 16 vCPUs (Intel Xeon).", "melt, quench and vibrations of the glass with PET-MAD, 6 runs (105 atoms): 2,636 to 2,889 s each on 4 vCPUs (AMD EPYC).", "r²SCAN relaxation of the glass in our DFT code, 6 runs (105 atoms): 192 to 932 s each on 16 vCPUs (AMD EPYC, Intel Xeon).", "levels of the glass in our DFT code, once with HSE06 and twice with dielectric-dependent PBE0, 6 runs (105 atoms): 303 to 545 s each on 16 vCPUs (AMD EPYC, Intel Xeon).", "melt and quench of the insulator on the channel with PET-MAD, 10 runs (289 atoms): 1,461 to 2,188 s each on 16 vCPUs (AMD EPYC).", "r²SCAN relaxation of the stack in our DFT code, 10 runs (379 atoms): 429 to 656 s each on 16 vCPUs (AMD EPYC, Intel Xeon)."]}